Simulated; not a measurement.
{"formula": "Mg4ZnSe5", "space_group": "R3m", "property": "surface energy and band edges", "of": {"face": "(0 1 -1 20)", "terminations": ["Mg4ZnSe5, with Mg4ZnSe5 at 2.08 Å beneath it as cut", "Mg4ZnSe5, with Mg4ZnSe5 at 2.08 Å beneath it as cut"]}, "method": {"name": "r²SCAN+rVV10 on a slab, with HSE06 for the band edges that are marked so", "program": "dft", "known_error": "In our tests on ten faces, ionisation energies were on average 0.4 eV off in HSE06 and 0.8 in r²SCAN, and up to 1.1 and 1.7 too low (MgO), and seven faces' affinities 0.3 and 0.4 eV off on average, and up to 0.9 and 1.2; the surface energy is untested."}, "notes": ["The cut breaks 6.6 Mg–Se (2.55 to 2.57 Å) and 1.6 Zn–Se (2.45 to 2.51 Å) bonds per nm², for the two new faces together.", "The slab's two sides end in the same planes, but their atoms may lie differently, so its energy and stress are their means, and any pair of numbers has one for each.", "The slab is bare and stoichiometric. A learned potential (PET-OMat) chose its cut and starting positions, from which r²SCAN+rVV10 relaxed it, with its middle held. A reconstruction may have been missed.", "The remaining notes are on the crystal's structure and ground state.", "The gap in r²SCAN+rVV10 is typically 20 to 30% too narrow, by our tests."], "structure": {"cell": {"a": 4.146, "c": 50.966}, "sites": [["Mg", "3a", 0, 0, 0], ["Mg", "3a", 0, 0, 0.1979], ["Mg", "3a", 0, 0, 0.4011], ["Mg", "3a", 0, 0, 0.5989], ["Zn", "3a", 0, 0, 0.7994], ["Se", "3a", 0, 0, 0.1475], ["Se", "3a", 0, 0, 0.3508], ["Se", "3a", 0, 0, 0.5486], ["Se", "3a", 0, 0, 0.7514], ["Se", "3a", 0, 0, 0.9497]], "relaxed_in": "r²SCAN+rVV10", "starting_structure": "a calculated one from the Alexandria database", "slab": {"atoms": 80, "thickness_A": 16.6, "surface_cell": {"a": 4.15, "b": 29.35, "gamma": 90.0}}}, "values": {"mean_surface_energy_J_per_m2": 0.61, "ionisation_energy_eV": [6.26, 6.31], "electron_affinity_eV": [3.72, 3.77], "ionisation_energy_hse06_eV": [6.59, 6.63], "electron_affinity_hse06_eV": [3.54, 3.58], "mean_tensile_surface_stress_averaged_over_directions_N_per_m": 0.2, "outer_atoms_move_out_from_slab_middle_A": [{"Se": {"least": -0.01, "greatest": 0.19}, "Mg": -0.39, "Zn": -0.58}, {"Se": {"least": 0.05, "greatest": 0.17}, "Mg": -0.37, "Zn": -0.58}]}, "ground_state": {"method": "r²SCAN+rVV10", "program": "dft", "energy_above_hull_meV_per_atom": 30, "magnetic_order": "none"}, "run_times": {"this_property": ["The learned potential PET-OMat, first guess at the structure, which DFT may not use (10 atoms): 8 s on 4 vCPUs (Intel Xeon).", "The learned potential PET-OMat, screening and relaxations of candidate slabs, 4 runs (at most 128 atoms): from 65 s (1 face) to 3.7 min (14 faces) on 16 vCPUs, summing to 8.9 min.", "r²SCAN+rVV10 relaxation in a fixed cell (50 atoms, 3 k-points, cell with vacuum, 4 steps): 3.8 min on 4 vCPUs (Intel Xeon Platinum 8175M).", "r²SCAN+rVV10 single point, 3 runs: from 10 s (10 atoms, 60 k-points) to 3.4 min (50 atoms, 6 k-points, cell with vacuum) on 4 vCPUs, summing to 4.1 min.", "r²SCAN+rVV10 relaxation in a fixed cell, 3 runs (cell with vacuum, 4 steps): from 27 s (80 atoms, 3 k-points) to 71 s (80 atoms, 4 k-points) on 16 vCPUs (AMD EPYC), summing to 2.4 min.", "r²SCAN+rVV10 single point, 16 runs: from 18 s (50 atoms, 2 k-points, cell with vacuum) to 4.1 min (50 atoms, 56 k-points, cell with vacuum) on 16 vCPUs (AMD EPYC), summing to 23 min.", "r²SCAN+rVV10 single point, 2 runs (10 atoms, 70 k-points): 20 to 22 s each on 4 vCPUs (AMD EPYC).", "r²SCAN+rVV10 single point with band energies, 2 runs (80 atoms, cell with vacuum): 2.8 min (6 k-points, bands at 17 k-points) and 3.1 min (5 k-points, bands at 15 k-points) on 16 vCPUs (AMD EPYC).", "r²SCAN+rVV10 single point with band energies, 2 runs (10 atoms, bands at 1 k-point): 8 s (25 k-points) and 9 s (49 k-points) on 4 vCPUs (AMD EPYC).", "HSE06 single point (10 atoms, 49 k-points): 16 s on 16 vCPUs (AMD EPYC).", "HSE06 single point, 2 runs (50 atoms, cell with vacuum): 85 s (2 k-points) and 2.3 min (3 k-points) on 16 vCPUs (AMD EPYC).", "Together these used 12 vCPU-hours.", "These runs were for 6 cuts of its faces together."]}}